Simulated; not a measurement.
{"material": "amorphous Ge₂₅Se₇₀S₅", "nominal_atomic_percent": {"Ge": 25.0, "S": 5.0, "Se": 70.0}, "how_its_cells_were_made": "A learned potential (a NEP) cooled 6 melts of about 100 atoms (starting temperature 1200 K) at 0.7 K/ps, under 0.3 GPa, and another, PET-MAD, annealed them. VASP, in r²SCAN+rVV10 without spin, then relaxed each glass's atoms and volume at 0 K. The melts were cooled under a load, which was chosen to bring six trial glasses near their measured densities. So fast a quench leaves more disorder than a real glass has, and the composition may really crystallise or unmix.", "cell": "Number 2 of 6. One cell's values scatter about the glass's.", "atoms_in_the_cell": {"Ge": 25, "S": 5, "Se": 70}, "structure": {"method": "A learned potential's quench, last relaxed in r²SCAN+rVV10 by our DFT code.", "cubic_cell_side_angstrom": 14.622, "positions_angstrom": {"Ge": [[6.06, 14.39, 5.11], [11.69, 0.46, 9.25], [1.21, 8.34, 6.09], [1.39, 6.4, 3.79], [1.87, 11.65, 6.82], [10.07, 7.96, 4.37], [13.92, 3.8, 3.13], [10.16, 7.76, 7.47], [5.7, 4.47, 0.1], [0.38, 14.04, 8.81], [4.96, 13.13, 2.03], [8.43, 14.24, 2.58], [3.48, 0.32, 7.19], [7.79, 11.32, 10.38], [0.45, 3.89, 11.78], [3.55, 8.93, 8.5], [6.21, 8.86, 10.46], [11.32, 12.54, 1.5], [13.31, 8.75, 11.93], [11.77, 1.03, 3.07], [12.01, 6.06, 11.47], [7.9, 0.27, 11.19], [13.83, 11.38, 13.95], [3.22, 2.43, 13.09], [7.15, 7.68, 2.43]], "S": [[1.43, 8.31, 8.33], [7.03, 10.05, 8.72], [11.69, 7.68, 13.03], [5.14, 12.56, 4.16], [1.03, 2.06, 13.0]], "Se": [[10.31, 5.43, 7.07], [10.96, 2.59, 8.67], [2.43, 0.56, 9.29], [4.03, 10.67, 6.97], [11.82, 14.05, 14.34], [4.88, 1.69, 4.28], [0.52, 3.53, 9.43], [12.87, 4.18, 12.66], [3.82, 2.46, 6.27], [11.78, 13.56, 7.46], [14.14, 13.68, 14.29], [6.36, 13.14, 10.83], [10.17, 13.86, 10.91], [8.47, 8.56, 6.01], [9.89, 5.73, 10.38], [9.68, 7.97, 9.78], [11.41, 2.24, 5.09], [13.52, 3.21, 5.38], [4.39, 9.82, 2.37], [13.57, 1.87, 1.79], [14.32, 6.67, 5.46], [2.11, 13.73, 5.68], [2.98, 13.47, 13.69], [6.36, 0.4, 1.68], [4.42, 0.43, 12.67], [9.49, 8.01, 2.1], [1.65, 4.14, 3.21], [4.61, 6.57, 0.15], [13.08, 4.34, 8.81], [3.15, 7.6, 4.89], [6.03, 6.57, 9.87], [14.38, 6.22, 0.63], [8.42, 14.18, 4.95], [2.11, 5.55, 12.36], [0.76, 11.71, 8.94], [7.38, 4.28, 1.82], [9.76, 1.44, 1.87], [9.9, 11.96, 9.53], [9.04, 4.21, 13.64], [3.87, 3.06, 0.65], [12.88, 11.06, 11.8], [11.86, 9.48, 4.67], [7.58, 9.77, 12.18], [5.39, 11.18, 0.74], [13.5, 7.24, 10.09], [5.12, 7.24, 7.8], [3.75, 4.08, 11.46], [0.51, 10.46, 5.29], [0.97, 8.57, 12.62], [6.36, 5.68, 3.4], [5.67, 14.05, 7.4], [13.8, 14.58, 6.81], [7.47, 2.15, 9.85], [6.22, 9.4, 3.78], [12.07, 13.36, 3.6], [13.61, 0.13, 10.61], [12.13, 9.03, 7.0], [1.35, 10.38, 14.11], [12.41, 10.48, 1.05], [3.95, 9.55, 10.74], [8.69, 1.39, 8.02], [2.8, 13.96, 1.35], [10.02, 2.21, 12.85], [10.53, 5.66, 4.69], [12.71, 5.64, 2.17], [1.03, 7.76, 1.89], [8.99, 12.16, 1.54], [6.89, 4.3, 12.63], [8.34, 0.7, 13.49], [6.6, 7.8, 0.12]]}}, "density": {"method": "The volume that VASP's r²SCAN+rVV10 gave after the learned potential's quench.", "known_error": "It was about 4% under the measured density in 32 chalcogenide glasses and films.", "g_per_cm3": 3.99}, "thermal_conductivity": {"method": "Calculated by the harmonic theory of Allen and Feldman, in r²SCAN+rVV10 without spin, by our plane-wave PAW DFT code. That relaxed the cell's atoms again at its volume, to 0.003 eV/Å, and found its force constants by perturbation theory, at 300 eV and Γ. They were interpolated to 4×4×4 wavevectors, with the long-ranged forces of the Born charges. A mode's diffusivity sums its couplings to the others by the heat flux, and we gave that sum's delta function a Gaussian's standard deviation of 0.41 meV, which is four spacings of the lower half of the modes. The modes have Bose–Einstein statistics, and the structure is frozen at every temperature. Anharmonicity, the long free paths of sound waves, any electrons' heat and a film's interfaces are left out.", "known_error": "It usually reads low, and it failed its check on changes. For about 35 chalcogenide glasses and films at room temperature, it gave a median of about 0.75 of the measured value, and 0.6 to 1.15 for eight in ten. Most bulk selenides read about 0.7, as did Ge₂Sb₂Te₅, the best-measured film, while one laboratory's films and two Te-rich glasses mostly read high. It followed the changes among bulk Ge–Ga–Se glasses, but among like tellurides it did worse than assuming none. Other temperatures are unchecked, and many such glasses soften or crystallise below 600 K.", "cautions": ["Some of these results are doubtful; see the notes after them."], "at_300_k_w_per_m_k": 0.121, "along_x_y_and_z_at_300_k_w_per_m_k": [0.134, 0.128, 0.101], "by_temperature_w_per_m_k": {"100 K": 0.108, "150 K": 0.115, "200 K": 0.118, "250 K": 0.12, "300 K": 0.121, "400 K": 0.122, "500 K": 0.123, "600 K": 0.123}, "notes_on_the_results": {"cautions": ["In this cell, some interpolated modes away from Γ are imaginary, and are left out."]}}, "dielectric_response": {"method": "Perturbation theory in r²SCAN+rVV10 by our DFT code, on one shifted k-point, with the ions' part from the harmonic modes at Γ. One soft mode can dominate that part in a cell.", "known_error": "These weren't checked against measurements, and defect levels in a quenched cell's gap can inflate them. In 99 chalcogenide cells the electronic constant was a median 6% above that of a method in VASP, and the static one 9%.", "electronic_dielectric_constant": 6.14, "static_dielectric_constant": 9.11, "mean_born_charges_e": {"Ge": 2.29, "S": -1.5, "Se": -0.71}}, "run_times": ["r²SCAN+rVV10 relaxation, perturbation theory with a field and Allen–Feldman sums in our DFT code (100 atoms): 966 s on 16 vCPUs (AMD EPYC)."]}